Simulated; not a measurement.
{"formula": "Ba3Cr(BO3)3", "space_group": "R-3", "property": "orbital make-up of the electronic states", "method": {"name": "r²SCAN+U (U = 1 eV on Cr), with Löwdin's projections of the states", "program": "our DFT code", "known_error": "In our tests on eleven compounds of Cr to Ni, VASP's U, which acts on other orbitals than our DFT code's, gave the d states 1 to 9 points more of the valence edge, in one made the lowest empty state another band's, and moved the d states' centre up by up to 0.4 eV and the anion's p down by up to 0.6 in the five where those were compared, while another choice of orbitals often changes a share by 10 to 60% of itself."}, "notes": ["Our DFT code projects the states on free atoms' orbitals, made orthogonal by Löwdin's method, and our own script averages over energy, so counts and shares are approximate.", "A shell's centre is the mean energy of the middle 80% of its filled states, over all its element's atoms, and its marks are the means around their 10% and 90% points. Its count includes its share of the bonds, so a formally empty shell has one too.", "What a shell has below the lowest energy that is counted, as in the 2s bands of N, O and F, is left out, so its count can be short.", "Energies are from the valence-band top, and states are counted down to −12 eV, or −17 for Ba 5p. A shell may have gaps between its marks, so its centre is a mean and needn't be a level. Weight in a distant band can pull a mark far out, and the centre too.", "The U lowers the filled states of the shell that it acts on and raises the empty ones, so these figures depend on its size.", "The shares of the highest filled and the lowest empty state are means over any states that are degenerate with them. Those within 0.3 eV can differ, since a flatter band nearby can outweigh that state.", "The rest of the states lies in shells that aren't named, such as most elements' outer s, or in no orbital, as between the atoms. Most metals' empty p shells aren't projected on, so their neighbours' counts and shares take in part of that weight.", "The empty d shell of Ba is projected on for the shares, and not for the counts.", "The d shell of Ba is wide enough to take in part of the neighbours' states, so its weight in the filled states can be too high.", "These states are calculated without spin–orbit coupling, which would split Ba 5p.", "The remaining notes are on the crystal's structure and ground state.", "In our tests on oxides, the gap in r²SCAN with a U missed measured ones by 0.5 eV on average, and was about as often too wide as too narrow.", "r²SCAN+U can choose the wrong magnetic order, or give one to a crystal that really has none."], "caution": "The crystal's structure or ground state is in some doubt; see the notes after the results.", "structure": {"cell": {"a": 12.611, "c": 9.172}, "sites": [["Ba", "18f", 0.0382, 0.4714, 0.3024], ["Cr", "3a", 0, 0, 0], ["Cr", "3b", 0, 0, 0.5], ["B", "18f", 0.0521, 0.1764, 0.233], ["O", "18f", 0.0141, 0.2564, 0.19], ["O", "18f", 0.0266, 0.8876, 0.137], ["O", "18f", 0.0457, 0.1491, 0.3807]], "relaxed_in": "r²SCAN+U (U = 1 eV on Cr)", "starting_structure": "a guess, made by putting other elements into another crystal's structure, and relaxing or resizing it with learned potentials"}, "values": {"filled_shells": {"Ba 5p": {"electrons_per_atom": 5.9, "centre_eV": -11.06, "lower_mark_eV": -11.4, "upper_mark_eV": -9.6}, "Cr 3d": {"electrons_per_atom": 4.1, "centre_eV": -2.02, "lower_mark_eV": -5.5, "upper_mark_eV": -0.1}, "B 2p": {"electrons_per_atom": 1.1, "centre_eV": -4.71, "lower_mark_eV": -6.8, "upper_mark_eV": -3.2}, "O 2p": {"electrons_per_atom": 5.1, "centre_eV": -3.03, "lower_mark_eV": -6.0, "upper_mark_eV": -1.0}}, "shares_within_0.3_eV_of_the_valence_band_top_percent": {"O 2p": 47, "Cr 3d": 47, "Ba 5d": 2, "B 2p": 1, "the rest": 3}, "shares_within_0.3_eV_of_the_conduction_band_bottom_percent": {"Cr 3d": 63, "O 2p": 16, "Ba 5d": 6, "B 2p": 6, "the rest": 10}, "shares_of_the_highest_filled_state_percent": {"O 2p": 52, "Cr 3d": 43, "Ba 5d": 2, "the rest": 3}, "shares_of_the_lowest_empty_state_percent": {"Cr 3d": 64, "O 2p": 15, "Ba 5d": 6, "B 2p": 6, "the rest": 10}, "other_spins_edge_below_the_valence_band_top_eV": 0.58, "other_spins_edge_above_the_conduction_band_bottom_eV": 0.87, "top_and_bottom_have_opposite_spins": false}, "ground_state": {"method": "r²SCAN+U", "program": "our DFT code", "energy_above_hull_meV_per_atom": 0, "magnetic_order": "ferromagnetic", "kind_of_order_is_decided_in_this_method": false}, "notes_on_the_results": {"notes": ["The highest energy at which Ba 5p holds most of the states is −10.75 eV, and the next band begins 3.45 eV above that.", "The remaining notes are on the crystal's structure and ground state.", "The magnetic order is undecided, since the lowest states are too close to rank with confidence."]}, "run_times": {"this_property": ["Our DFT code, r²SCAN+U single point with density of states, 2 runs (32 atoms, 4×4×4 k-mesh, 8×8×8 k-mesh for the density of states, spin-polarised): 2.0 to 2.4 min each on 16 vCPUs (AMD EPYC).", "Of these, the runs added for the analysis of the shells (methods run: r²SCAN+U) used 33 vCPU-minutes.", "Of these, the runs added for the analysis of the band edges (methods run: r²SCAN+U) used 38 vCPU-minutes.", "A calculation may also rest on runs that weren't added for it."]}}